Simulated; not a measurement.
{"formula": "Zr4CoPt", "space_group": "P4/mcc", "property": "magnetic ground state among collinear orders", "method": {"name": "r²SCAN", "program": "dft", "known_error": "On metals of V to Ni other than oxides and halides in our tests, it told rightly whether a magnet has a net moment or is an antiferromagnet in 82 of 96, made strong magnets' net moments 14% too large on average, and gave moments to 13 of 22 that have no magnetic order. Its competing phases and elements may have used any of our builds. Put on one zero, their energies agreed within 0.13 meV per atom in nine of ten, but about one magnetic run in fifty ended in another state."}, "notes": ["The moments are spins alone, and a site's is that within a sphere whose radius is about 0.4 of its atom's shortest bond.", "The values with spin–orbit coupling rest on a further run, with no atom moved and the spins started along c. All the others leave it out.", "r²SCAN puts the magnetic metals Cr, Fe and Co too low in energy beside many of their compounds, so one that has been made can seem unstable, most of all where that element is among its competing phases.", "Plain r²SCAN's moments in the antiferromagnetic metals that we tested were about right where the measured ones are large, but 1 to 2 μB too high where those are about 2 μB or less. Plain r²SCAN also gives moments, small or large, to many metals that have no magnetic order."], "caution": "Some of these results are doubtful; see the notes after them.", "values": {"magnetic_order": "antiferromagnetic", "kind_of_order_is_decided_in_this_method": false, "net_moment_μB_per_formula_unit": 0.0, "site_moments_μB": {"Co": [0.48, -0.48]}, "with_spin_orbit": {"sizes_of_spin_moments_μB": {"Co": 0.43}}, "without_it_on_the_same_k_points": {"sizes_of_spin_moments_μB": {"Co": 0.45}}, "list_of_orders": [{"order": "the ground state's order (spins opposed in all of the Co–Co pairs at 2.75 Å)", "energy_meV_per_magnetic_atom": -0.8}, {"order": "no moments", "energy_meV_per_magnetic_atom": 0}]}, "structure": {"cell": {"a": 6.483, "c": 5.508}, "sites": [["Zr", "8m", 0.1556, 0.3227, 0], ["Co", "2a", 0, 0, 0.25], ["Pt", "2c", 0.5, 0.5, 0.25]], "relaxed_in": "r²SCAN", "starting_structure": "a calculated one from the Alexandria database"}, "ground_state": {"method": "r²SCAN", "program": "dft", "energy_above_hull_meV_per_atom": 32}, "notes_on_the_results": {"notes": ["By their coarse meshes of k-points, the list's energies can be several meV off.", "The magnetic order is undecided, since the lowest states are too close to rank with confidence. The values are for one of them. Spins are opposed in all of the Co–Co pairs at 2.75 Å. The spins form alternating (112) layers, 2.4 Å apart. DFT often gives a metal weak moments that the real one lacks, so this one's may not be real.", "This is the lowest state found from 11 collinear starts. The list's distances and energies, per Co, are from rougher runs with fewer k-points, on the structure relaxed from parallel spins. With the full k-points, and relaxed only where that promised a gain, this state lies 1.8 meV per Co below the state without moments. Relaxing this order promised next to no gain, so its structure is the one to which the parallel start relaxed."]}}